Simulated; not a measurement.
{"formula": "KNa2YSi6O15", "space_group": "Imma", "property": "refractive index and optical absorption", "method": {"name": "r²SCAN by independent particles, moved to HSE06's gap, without excitons, local fields, phonons or spin–orbit coupling", "program": "dft", "known_error": "In our tests on 54 crystals with direct gaps over 1.2 eV, it missed the refractive index measured below the gap by 3% on average, while Abbe numbers were about a quarter too high, and absorption near the edge was often only half the measured."}, "notes": ["The onsets share the error of HSE06's gap. In our tests on 19 crystals other than halides to which it gave over 6 eV, HSE06 missed the measured gap, mostly an edge of absorption, by 0.65 eV on average, and was usually too narrow.", "Coordinates of k are in the reciprocal axes of the conventional cell.", "The remaining notes are on the crystal's structure and ground state.", "The gap in r²SCAN is typically 20 to 30% too narrow, by our tests."], "values": {"refractive_index_at_long_wavelengths": 1.55, "electronic_permittivity": 2.39, "refractive_index_at_589_nm": 1.56, "refractive_index_at_589_nm_by_polarisation": {"along a": 1.56, "along b": 1.55, "along c": 1.56}, "birefringence_at_long_wavelengths": 0.007, "birefringence_at_589_nm": 0.007, "abbe_number": 75, "onset_of_direct_absorption_at_1_per_μm_eV": 7.33, "onset_above_band_gap_eV": 0.62, "onset_of_direct_absorption_at_10_per_μm_eV": 8.67, "direct_absorption_at_589_nm_per_μm": 0, "efficiency_of_an_ideal_solar_cell_0.5_μm_thick_by_direct_absorption_percent": 0.0}, "structure": {"cell": {"a": 8.567, "b": 14.973, "c": 10.611}, "sites": [["K", "4e", 0, 0.25, 0.1803], ["Na", "8g", 0.25, 0.508, 0.25], ["Y", "4a", 0, 0, 0], ["Si", "8h", 0, 0.15, 0.7154], ["Si", "16j", 0.1722, 0.1456, 0.4686], ["O", "4e", 0, 0.25, 0.7749], ["O", "8h", 0, 0.0724, 0.8163], ["O", "8h", 0, 0.1202, 0.408], ["O", "8i", 0.2043, 0.25, 0.429], ["O", "16j", 0.1526, 0.1391, 0.6218], ["O", "16j", 0.1906, 0.0862, 0.0847]], "relaxed_in": "r²SCAN", "starting_structure": "a calculated one from the Materials Project"}, "ground_state": {"method": "r²SCAN", "program": "dft", "energy_above_hull_meV_per_atom": 0, "magnetic_order": "none"}, "notes_on_the_results": {"notes": ["Every transition is moved up by 1.12 eV, which makes the least direct gap 6.86 eV, as in HSE06. The band gap in HSE06 is 6.71 eV, and without phonons nothing is absorbed between the two.", "The transition across r²SCAN's least direct gap, at a point near k = (0.11, 0, 0), is forbidden or nearly so: its Kane energy 2|p|²/m is under 0.01 eV. The first transition at that point whose mean Kane energy is 1 eV or more lies 0.48 eV higher.", "Direct absorption that is under 1 per μm, but can still matter in a thick piece, begins at the least direct gap of 6.86 eV.", "Some polarisation reaches 1 per μm at 7.28 eV, and at 7.51 eV all of them do, a spread of 0.23 eV. By axis, it is first reached at 7.51 eV along a, 7.28 eV along b and 7.31 eV along c.", "Up to 14 eV, the mean ε₂, smoothed by 0.1 eV, has peaks of 2.5 at 9.5 eV, 2.3 at 10.9 eV and 2.6 at 12.5 eV."]}, "run_times": {"this_property": ["HSE06 single point with band energies (50 atoms, 16 k-points, bands at 5 k-points): 37 s on 32 vCPUs (AMD EPYC).", "r²SCAN single point with independent-particle optics (50 atoms, 32 k-points, 16-point k-mesh for the optics, 319 bands, k·p interpolation between the k-points): 72 s on 16 vCPUs (AMD EPYC).", "r²SCAN single point with independent-particle optics (50 atoms, 32 k-points, 1 k-point for the optics, 111 empty bands): 26 s on 16 vCPUs (AMD EPYC).", "Together these used 46 vCPU-minutes."]}}